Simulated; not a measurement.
{"material": "amorphous Hf₃₅Zr₂₄Lu₂₂Al₁₉ oxide", "family": "amorphous high-κ oxides", "design": {"base": "Hf", "second": "Al", "second_percent": 19, "third": "Lu", "third_percent": 22, "fourth": "Zr", "fourth_percent": 24, "nitrogen": 0}, "nominal_atomic_percent": {"Al": 6.8, "Hf": 12.52, "Lu": 7.87, "O": 64.22, "Zr": 8.59}, "method": "One cell of this glass, which learned potentials quenched from the melt and DFT then relaxed. One cell's values scatter about the glass's. Springs kept the hot anions from pairing. So fast a quench leaves more disorder than a real glass has, and the composition may really crystallise or unmix. VASP then calculated the cells in r²SCAN+rVV10 at one k-point, without spin. A cell counts as relaxed if no force is over 0.15 eV/Å. A learned potential proposes how the ions follow a strain or a field, and directions in which it slides are pinned. That can leave one cell's modulus a fifth too high. The moduli are Voigt's averages, an upper bound. Neighbours are counted within 1.32 times the cation's usual distance to its three nearest anions, and their means are over the cations. The mean bond length averages each kind of bond's median. The formation energy is from the elements' crystals and molecules, whose runs had their own cutoff and k-meshes, with no correction. The electrons' responses are plain r²SCAN's. The spectrum is of independent electrons on a finer mesh, with the empty bands raised by HSE06's shift. Tauc's line is fitted where α is 30,000 to 200,000 per cm, and no gap is given where it ends well below the cells' lowest transitions. The index is at 633 nm, from ε∞ in a finite field, with that spectrum's dispersion.", "check_against_measurements": {"summary": "Against measurements on dense films and bulk glasses of oxides and oxynitrides, this method's mean error, and its root-mean-square error in a change, were: density 1% low and 5% (45 cases); Young's modulus 18% low and 21% (29 cases); index 1% high and 3% (34 cases); dielectric constant κ 3% low and 37% (76 cases); Tauc gap 13% low and 23% (31 cases, and 1 with no value). Over amorphous materials of all sorts, they were 1% high and 2% for 50 bond lengths, and 1% high and 13% for 53 coordination numbers. No formation energy or thermal conductivity was compared.", "properties": {"density": {"bar": "met", "least_change_taken_as_resolved": "12%"}, "Young's modulus": {"bar": "missed, with an error in a change of 21% (23% among films), against a bar of 11% and 64% for predicting no change", "least_change_taken_as_resolved": "26%"}, "refractive index": {"bar": "missed, with an error in a change of 4.1% among films, against a bar of 3.5% and 19% for predicting no change", "least_change_taken_as_resolved": "7%"}, "dielectric constant κ": {"bar": "missed, with an error in a change of 37% (45% among films), against a bar of 15% and 90% for predicting no change", "least_change_taken_as_resolved": "57%"}, "Tauc gap": {"bar": "missed, with an error in a change of 23%, against a bar of 9% and 39% for predicting no change", "least_change_taken_as_resolved": "26%"}, "mean bond length": {"bar": "missed, with an error in a change of 2.7% among films, against a bar of 2% and 22% for predicting no change", "least_change_taken_as_resolved": "4%"}, "mean coordination number": {"bar": "missed, with an error in a change of 13% (15% among films), against a bar of 10% and 69% for predicting no change", "least_change_taken_as_resolved": "17%"}}}, "atoms_in_the_cell": {"Al": 6, "Hf": 13, "Lu": 8, "O": 65, "Zr": 9}, "density_g_per_cm3": 7.448, "youngs_modulus_gpa": 147.812, "mean_coordination": 6.083, "mean_bond_length_angstrom": 2.115, "formation_energy_ev_per_atom": -3.63, "static_dielectric_constant": 16.813, "refractive_index": 2.026, "tauc_gap_ev": 5.244, "bulk_modulus_gpa": 129.713, "shear_modulus_gpa": 56.414, "electronic_dielectric_constant": 3.988, "hse06_gap_between_levels_at_gamma_ev": 5.289, "failures": [], "structure_from_the_learned_potential": {"cubic_cell_side_angstrom": 10.878, "positions_angstrom": {"Al": [[0.089, 2.429, 1.729], [2.974, 1.754, 2.357], [3.958, 10.872, 6.343], [3.377, 2.87, 4.922], [9.906, 4.589, 7.306], [4.504, 10.74, 3.519]], "Hf": [[9.288, 8.779, 4.664], [0.954, 6.934, 5.848], [8.782, 2.219, 9.562], [5.281, 2.584, 7.543], [5.93, 1.979, 0.258], [4.147, 9.442, 0.961], [7.563, 0.217, 6.896], [4.326, 5.522, 2.247], [2.929, 2.856, 10.497], [0.55, 3.644, 4.434], [8.087, 9.712, 9.868], [4.886, 8.336, 8.255], [2.345, 9.996, 9.244]], "Lu": [[8.437, 5.519, 4.428], [8.923, 7.746, 1.603], [1.24, 2.164, 7.311], [6.461, 6.648, 10.851], [0.486, 9.753, 1.644], [8.158, 3.877, 1.654], [5.898, 8.49, 4.525], [7.118, 10.53, 1.987]], "O": [[4.331, 1.668, 3.785], [3.308, 4.889, 0.3], [5.079, 6.634, 3.824], [9.047, 0.207, 8.446], [6.285, 0.112, 3.878], [3.437, 9.695, 7.521], [7.153, 8.698, 0.556], [4.77, 2.474, 9.502], [6.935, 5.672, 5.97], [1.009, 0.14, 7.951], [9.438, 10.528, 5.891], [4.501, 7.343, 0.755], [8.666, 6.569, 10.706], [1.235, 5.776, 9.622], [3.122, 10.802, 2.295], [4.059, 9.867, 4.946], [2.469, 6.567, 2.11], [7.385, 3.328, 10.479], [2.867, 6.441, 6.192], [0.284, 7.109, 0.572], [7.206, 2.103, 7.985], [9.705, 9.469, 0.339], [3.478, 6.969, 8.952], [0.67, 4.124, 2.32], [0.4, 8.841, 5.788], [7.555, 8.985, 5.955], [4.47, 4.585, 7.526], [4.274, 9.432, 9.837], [7.009, 1.946, 2.064], [7.857, 7.737, 3.571], [2.605, 0.909, 9.873], [5.375, 7.556, 6.447], [5.574, 0.673, 6.665], [2.005, 3.807, 5.942], [8.893, 10.235, 3.248], [5.252, 9.253, 2.613], [4.249, 2.542, 1.268], [3.864, 4.443, 3.931], [9.41, 7.047, 5.789], [5.397, 0.128, 0.717], [3.291, 1.649, 6.465], [10.12, 3.087, 8.224], [0.06, 0.75, 2.47], [0.151, 1.845, 5.446], [2.159, 9.076, 0.331], [0.477, 5.745, 7.347], [0.789, 8.494, 8.787], [2.179, 3.466, 8.732], [6.391, 7.04, 8.813], [8.926, 5.746, 8.192], [9.8, 2.663, 0.401], [6.667, 9.7, 8.356], [7.714, 0.67, 10.635], [10.645, 8.179, 3.021], [6.129, 5.125, 1.394], [9.098, 8.39, 8.477], [0.681, 5.773, 4.334], [5.258, 3.292, 5.585], [9.274, 5.69, 2.384], [9.764, 4.266, 5.605], [1.737, 2.187, 1.08], [7.203, 4.014, 3.63], [9.718, 2.834, 3.198], [7.913, 1.592, 5.281], [2.061, 2.431, 3.734]], "Zr": [[2.484, 6.777, 10.863], [4.862, 5.512, 5.56], [9.678, 1.067, 4.211], [6.397, 2.25, 4.106], [0.501, 6.075, 2.339], [7.636, 7.158, 7.178], [10.301, 6.854, 9.478], [10.528, 9.707, 7.526], [2.573, 5.312, 7.975]]}}, "structure_relaxed_by_dft": {"cubic_cell_side_angstrom": 10.859, "positions_angstrom": {"Al": [[0.085, 2.442, 1.729], [2.957, 1.751, 2.363], [3.945, 10.852, 6.316], [3.368, 2.857, 4.924], [9.877, 4.576, 7.297], [4.499, 10.718, 3.494]], "Hf": [[9.29, 8.782, 4.671], [0.921, 6.933, 5.866], [8.751, 2.207, 9.533], [5.256, 2.572, 7.532], [5.912, 1.996, 0.262], [4.153, 9.422, 0.94], [7.548, 0.221, 6.87], [4.315, 5.492, 2.245], [2.923, 2.849, 10.488], [0.559, 3.657, 4.425], [8.07, 9.691, 9.847], [4.867, 8.32, 8.222], [2.348, 9.97, 9.223]], "Lu": [[8.427, 5.52, 4.418], [8.91, 7.743, 1.607], [1.213, 2.168, 7.31], [6.449, 6.591, 10.815], [0.528, 9.747, 1.656], [8.152, 3.88, 1.63], [5.902, 8.469, 4.503], [7.131, 10.533, 1.967]], "O": [[4.315, 1.656, 3.78], [3.306, 4.873, 0.296], [5.077, 6.608, 3.796], [9.028, 0.203, 8.435], [6.279, 0.115, 3.874], [3.429, 9.684, 7.499], [7.138, 8.68, 0.542], [4.753, 2.471, 9.488], [6.917, 5.689, 5.958], [1.012, 0.141, 7.949], [9.42, 10.524, 5.886], [4.502, 7.321, 0.745], [8.653, 6.532, 10.694], [1.236, 5.747, 9.621], [3.106, 10.777, 2.28], [4.057, 9.846, 4.922], [2.477, 6.547, 2.109], [7.366, 3.338, 10.433], [2.843, 6.428, 6.182], [0.285, 7.112, 0.572], [7.188, 2.089, 7.964], [9.692, 9.48, 0.337], [3.465, 6.962, 8.932], [0.691, 4.128, 2.322], [0.402, 8.853, 5.78], [7.55, 8.975, 5.938], [4.461, 4.575, 7.526], [4.285, 9.421, 9.803], [7.004, 1.95, 2.059], [7.862, 7.701, 3.586], [2.597, 0.893, 9.886], [5.333, 7.549, 6.414], [5.558, 0.655, 6.663], [2.013, 3.803, 5.944], [8.892, 10.204, 3.242], [5.254, 9.243, 2.591], [4.236, 2.541, 1.285], [3.847, 4.422, 3.92], [9.434, 7.043, 5.793], [5.378, 0.143, 0.703], [3.283, 1.644, 6.465], [10.1, 3.071, 8.202], [0.057, 0.771, 2.484], [0.144, 1.848, 5.439], [2.171, 9.043, 0.311], [0.465, 5.722, 7.357], [0.797, 8.467, 8.76], [2.164, 3.458, 8.737], [6.363, 7.007, 8.781], [8.891, 5.728, 8.17], [9.784, 2.656, 0.388], [6.665, 9.64, 8.324], [7.681, 0.681, 10.6], [10.649, 8.169, 3.029], [6.113, 5.058, 1.383], [9.086, 8.368, 8.481], [0.687, 5.77, 4.343], [5.232, 3.286, 5.581], [9.273, 5.681, 2.374], [9.756, 4.261, 5.597], [1.727, 2.181, 1.089], [7.181, 4.014, 3.627], [9.7, 2.852, 3.183], [7.889, 1.599, 5.269], [2.05, 2.42, 3.741]], "Zr": [[2.48, 6.766, 10.844], [4.833, 5.514, 5.551], [9.658, 1.083, 4.205], [6.373, 2.256, 4.1], [0.509, 6.084, 2.35], [7.626, 7.159, 7.183], [10.288, 6.821, 9.464], [10.507, 9.701, 7.527], [2.569, 5.294, 7.965]]}}, "run_times": ["melt and quench on the learned potential PET-MAD-S 1.6 (with VASP's single points, to correct its pressure), 6 runs (98 to 103 atoms): 9,870 to 13,454 s each on 4 vCPUs (AMD EPYC).", "r²SCAN+rVV10 relaxation in VASP, 6 runs (98 to 103 atoms): 803 to 2,819 s each on 16 vCPUs (AMD EPYC, Intel Xeon).", "r²SCAN response to a field in VASP, 4 runs (98 to 101 atoms): 1,234 to 3,150 s each on 16 vCPUs (AMD EPYC, Intel Xeon).", "r²SCAN+rVV10 force constants in VASP, 4 runs (98 to 101 atoms): 800 to 1,783 s each on 16 vCPUs (AMD EPYC, Intel Xeon).", "r²SCAN+rVV10 elastic constants in VASP, 6 runs (98 to 103 atoms): 858 to 1,675 s each on 16 vCPUs (AMD EPYC, Intel Xeon).", "HSE06 levels in VASP, 4 runs (98 to 101 atoms): 183 to 473 s each on 16 vCPUs (AMD EPYC).", "r²SCAN optical spectrum in VASP, 4 runs (98 to 101 atoms): 494 to 1,454 s each on 16 vCPUs (AMD EPYC)."]}